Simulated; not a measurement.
{"material": "amorphous BYO₃ on GaN", "family": "amorphous insulators on GaN and silicon carbide", "design": {"channel": "GaN", "host": "Y", "guest": "B", "share": 0.5, "nitrogen": 0}, "what": "one periodic stack of amorphous BYO₃ and GaN(0001), with two interfaces", "formula": "Ga120Y24B24H18N120O81", "method": "Quenched from the melt with the learned potential PET-MAD, and partly relaxed in r²SCAN with the channel's inner planes held. The barriers use this stack's line-up, HSE06 edges for the channel, and dielectric-dependent PBE0 edges for the vibrating glass. The channel is two mirrored halves, whose backs are capped with hydrogen and face each other across a gap.", "check_against_measurements": {"summary": "Barriers for holes were compared with 18 photoemission values from three groups, mostly of simple oxides on GaN. A change of insulator within one group's values was 0.63 eV off, against 1.03 eV for predicting no change, but among the metal oxides alone it was hardly better than predicting no change. Barriers for electrons failed the same check (1.6 eV off, no better than no change), and oxynitrides, the interface's own dipole and the other properties are unchecked.", "properties": {"barrier for holes": {"bar": "missed, with an error in a change of 0.63 eV, where 0.5 was allowed and predicting no change gives 1.03", "least_change_taken_as_resolved": "0.65 eV"}}, "failed": {"barrier for electrons": "an error in a change of 1.63 eV, against a bar of 0.50 and 1.60 for predicting no change"}}, "known_limit": "Against 12 measured cases on GaN and SiC, ten of this method's conduction edges were within about 0.8 eV, as often high as low. MgO's was about 3 eV too low, and that of an oxide of Al and Ti 1.5 eV too high. So a change in the barrier for electrons between insulators was no better than predicting none.", "caveats": ["By our own rule, a cell is partly crystallised if its cations' strongest Bragg peak is over half a perfect crystal's. Glassy ones have 0.15 to 0.4 of it, and some lie between.", "The hybrid's gaps of these glasses can miss those of real films by about 2 eV either way. Silica's is 9.9 eV against a measured 8.9 (Afanas'ev and Stesmans, 2000), and MgO's barriers on GaN are 2.3 eV for holes and 0.1 for electrons, against a measured 1.2 and 2.8 (Supardan and colleagues, 2019)."], "quench_ps": 13.8, "partly_crystallised": false, "strongest_bragg_peak_of_the_cations": 0.253, "barriers_ev": {"electrons": 2.931, "holes": 1.112}, "r2scan_gap_at_one_k_point_ev": 2.217, "largest_force_left_ev_angstrom": 0.17, "structure_from_learned_potential": {"lattice_angstrom": [[9.567, 5.524, 0.0], [-9.567, 5.524, 0.0], [0.0, 0.0, 47.104]], "sites_fractional": [["Ga", 0.0121, 0.4982, 0.597], ["Ga", 0.1657, 0.8321, 0.5973], ["Ga", 0.0046, 0.0067, 0.5929], ["Ga", 0.1661, 0.3315, 0.5937], ["Ga", 0.3363, 0.671, 0.5953], ["Ga", 0.3308, 0.1709, 0.5948], ["Ga", 0.5045, 0.5024, 0.5982], ["Ga", 0.6665, 0.8335, 0.5935], ["Ga", 0.5028, 0.0028, 0.5948], ["Ga", 0.6715, 0.3335, 0.5949], ["Ga", 0.8372, 0.6776, 0.5978], ["Ga", 0.8315, 0.1706, 0.5964], ["N", 0.1693, 0.6687, 0.5822], ["N", 0.3329, 0.002, 0.5837], ["N", 0.17, 0.1716, 0.5793], ["N", 0.3364, 0.5022, 0.5838], ["N", 0.5, 0.835, 0.58], ["N", 0.5038, 0.3359, 0.5828], ["N", 0.6672, 0.6661, 0.5819], ["N", 0.8335, 0.0037, 0.5827], ["N", 0.6664, 0.1671, 0.5807], ["N", 0.8426, 0.5063, 0.5855], ["N", 0.0038, 0.8375, 0.5817], ["N", 0.0001, 0.3315, 0.5812], ["Ga", 0.167, 0.6671, 0.5408], ["Ga", 0.333, 0.9999, 0.5412], ["Ga", 0.1674, 0.1675, 0.5391], ["Ga", 0.3347, 0.5008, 0.5412], ["Ga", 0.4996, 0.8334, 0.5397], ["Ga", 0.5005, 0.334, 0.541], ["Ga", 0.6667, 0.6659, 0.5407], ["Ga", 0.8331, 0.001, 0.5406], ["Ga", 0.6665, 0.1663, 0.54], ["Ga", 0.8354, 0.5017, 0.5419], ["Ga", 0.0005, 0.8332, 0.5406], ["Ga", 0.9996, 0.333, 0.5403], ["N", 0.0, 0.5, 0.5269], ["N", 0.1667, 0.8333, 0.5269], ["N", 0.0, 0.0, 0.5269], ["N", 0.1667, 0.3333, 0.5269], ["N", 0.3333, 0.6667, 0.5269], ["N", 0.3333, 0.1667, 0.5269], ["N", 0.5, 0.5, 0.5269], ["N", 0.6667, 0.8333, 0.5269], ["N", 0.5, 0.0, 0.5269], ["N", 0.6667, 0.3333, 0.5269], ["N", 0.8333, 0.6667, 0.5269], ["N", 0.8333, 0.1667, 0.5269], ["Ga", 0.0, 0.5, 0.4854], ["Ga", 0.1667, 0.8333, 0.4854], ["Ga", 0.0, 0.0, 0.4854], ["Ga", 0.1667, 0.3333, 0.4854], ["Ga", 0.3333, 0.6667, 0.4854], ["Ga", 0.3333, 0.1667, 0.4854], ["Ga", 0.5, 0.5, 0.4854], ["Ga", 0.6667, 0.8333, 0.4854], ["Ga", 0.5, 0.0, 0.4854], ["Ga", 0.6667, 0.3333, 0.4854], ["Ga", 0.8333, 0.6667, 0.4854], ["Ga", 0.8333, 0.1667, 0.4854], ["N", 0.1667, 0.6667, 0.4718], ["N", 0.3333, 1.0, 0.4718], ["N", 0.1667, 0.1667, 0.4718], ["N", 0.3333, 0.5, 0.4718], ["N", 0.5, 0.8333, 0.4718], ["N", 0.5, 0.3333, 0.4718], ["N", 0.6667, 0.6667, 0.4718], ["N", 0.8333, 1.0, 0.4718], ["N", 0.6667, 0.1667, 0.4718], ["N", 0.8333, 0.5, 0.4718], ["N", 0.0, 0.8333, 0.4718], ["N", 1.0, 0.3333, 0.4718], ["Ga", 0.1667, 0.6667, 0.4302], ["Ga", 0.3333, 1.0, 0.4302], ["Ga", 0.1667, 0.1667, 0.4302], ["Ga", 0.3333, 0.5, 0.4302], ["Ga", 0.5, 0.8333, 0.4302], ["Ga", 0.5, 0.3333, 0.4302], ["Ga", 0.6667, 0.6667, 0.4302], ["Ga", 0.8333, 1.0, 0.4302], ["Ga", 0.6667, 0.1667, 0.4302], ["Ga", 0.8333, 0.5, 0.4302], ["Ga", 0.0, 0.8333, 0.4302], ["Ga", 1.0, 0.3333, 0.4302], ["N", 0.0, 0.5, 0.4167], ["N", 0.1667, 0.8333, 0.4167], ["N", 0.0, 0.0, 0.4167], ["N", 0.1667, 0.3333, 0.4167], ["N", 0.3333, 0.6667, 0.4167], ["N", 0.3333, 0.1667, 0.4167], ["N", 0.5, 0.5, 0.4167], ["N", 0.6667, 0.8333, 0.4167], ["N", 0.5, 0.0, 0.4167], ["N", 0.6667, 0.3333, 0.4167], ["N", 0.8333, 0.6667, 0.4167], ["N", 0.8333, 0.1667, 0.4167], ["Ga", 0.0, 0.5, 0.3751], ["Ga", 0.1667, 0.8333, 0.3751], ["Ga", 0.0, 0.0, 0.3751], ["Ga", 0.1667, 0.3333, 0.3751], ["Ga", 0.3333, 0.6667, 0.3751], ["Ga", 0.3333, 0.1667, 0.3751], ["Ga", 0.5, 0.5, 0.3751], ["Ga", 0.6667, 0.8333, 0.3751], ["Ga", 0.5, 0.0, 0.3751], ["Ga", 0.6667, 0.3333, 0.3751], ["Ga", 0.8333, 0.6667, 0.3751], ["Ga", 0.8333, 0.1667, 0.3751], ["N", 0.1667, 0.6667, 0.3615], ["N", 0.3333, 1.0, 0.3615], ["N", 0.1667, 0.1667, 0.3615], ["N", 0.3333, 0.5, 0.3615], ["N", 0.5, 0.8333, 0.3615], ["N", 0.5, 0.3333, 0.3615], ["N", 0.6667, 0.6667, 0.3615], ["N", 0.8333, 1.0, 0.3615], ["N", 0.6667, 0.1667, 0.3615], ["N", 0.8333, 0.5, 0.3615], ["N", 0.0, 0.8333, 0.3615], ["N", 1.0, 0.3333, 0.3615], ["H", 0.3333, 1.0, 0.3399], ["H", 0.1667, 0.1667, 0.3399], ["H", 0.3333, 0.5, 0.3399], ["H", 0.5, 0.8333, 0.3399], ["H", 0.6667, 0.6667, 0.3399], ["H", 0.6667, 0.1667, 0.3399], ["H", 0.8333, 0.5, 0.3399], ["H", 0.0, 0.8333, 0.3399], ["H", 1.0, 0.3333, 0.3399], ["Ga", 0.9976, 0.5026, 0.9988], ["Ga", 0.1626, 0.8235, 0.9986], ["Ga", 0.005, 0.003, 0.0026], ["Ga", 0.1736, 0.3371, 0.0012], ["Ga", 0.3345, 0.6641, 0.0003], ["Ga", 0.332, 0.1604, 0.0012], ["Ga", 0.5067, 0.4909, 0.0005], ["Ga", 0.6681, 0.8267, 0.9996], ["Ga", 0.5056, 0.9984, 0.0008], ["Ga", 0.6631, 0.3177, 0.9995], ["Ga", 0.8285, 0.6658, 0.002], ["Ga", 0.8411, 0.1633, 0.0002], ["N", 0.1656, 0.6622, 0.0139], ["N", 0.3319, 0.9912, 0.0123], ["N", 0.1687, 0.1673, 0.0158], ["N", 0.3409, 0.4997, 0.0138], ["N", 0.5043, 0.832, 0.0133], ["N", 0.5005, 0.3209, 0.0141], ["N", 0.6639, 0.6631, 0.0154], ["N", 0.8341, 0.9939, 0.0139], ["N", 0.6737, 0.1614, 0.0142], ["N", 0.8252, 0.4934, 0.0129], ["N", 0.0022, 0.8328, 0.0132], ["N", 0.0038, 0.3373, 0.0123], ["Ga", 0.1665, 0.666, 0.055], ["Ga", 0.3328, 0.9983, 0.0546], ["Ga", 0.1673, 0.1673, 0.0562], ["Ga", 0.3348, 0.5004, 0.0551], ["Ga", 0.5009, 0.833, 0.0549], ["Ga", 0.5004, 0.332, 0.0553], ["Ga", 0.6659, 0.6665, 0.0559], ["Ga", 0.8327, 0.9988, 0.0553], ["Ga", 0.6677, 0.1664, 0.0554], ["Ga", 0.8319, 0.4985, 0.0548], ["Ga", 0.001, 0.8334, 0.0552], ["Ga", 0.0008, 0.3345, 0.0546], ["N", 0.0, 0.5, 0.0687], ["N", 0.1667, 0.8333, 0.0687], ["N", 0.0, 0.0, 0.0687], ["N", 0.1667, 0.3333, 0.0687], ["N", 0.3333, 0.6667, 0.0687], ["N", 0.3333, 0.1667, 0.0687], ["N", 0.5, 0.5, 0.0687], ["N", 0.6667, 0.8333, 0.0687], ["N", 0.5, 0.0, 0.0687], ["N", 0.6667, 0.3333, 0.0687], ["N", 0.8333, 0.6667, 0.0687], ["N", 0.8333, 0.1667, 0.0687], ["Ga", 0.0, 0.5, 0.1103], ["Ga", 0.1667, 0.8333, 0.1103], ["Ga", 0.0, 0.0, 0.1103], ["Ga", 0.1667, 0.3333, 0.1103], ["Ga", 0.3333, 0.6667, 0.1103], ["Ga", 0.3333, 0.1667, 0.1103], ["Ga", 0.5, 0.5, 0.1103], ["Ga", 0.6667, 0.8333, 0.1103], ["Ga", 0.5, 0.0, 0.1103], ["Ga", 0.6667, 0.3333, 0.1103], ["Ga", 0.8333, 0.6667, 0.1103], ["Ga", 0.8333, 0.1667, 0.1103], ["N", 0.1667, 0.6667, 0.1239], ["N", 0.3333, 1.0, 0.1239], ["N", 0.1667, 0.1667, 0.1239], ["N", 0.3333, 0.5, 0.1239], ["N", 0.5, 0.8333, 0.1239], ["N", 0.5, 0.3333, 0.1239], ["N", 0.6667, 0.6667, 0.1239], ["N", 0.8333, 1.0, 0.1239], ["N", 0.6667, 0.1667, 0.1239], ["N", 0.8333, 0.5, 0.1239], ["N", 0.0, 0.8333, 0.1239], ["N", 1.0, 0.3333, 0.1239], ["Ga", 0.1667, 0.6667, 0.1654], ["Ga", 0.3333, 1.0, 0.1654], ["Ga", 0.1667, 0.1667, 0.1654], ["Ga", 0.3333, 0.5, 0.1654], ["Ga", 0.5, 0.8333, 0.1654], ["Ga", 0.5, 0.3333, 0.1654], ["Ga", 0.6667, 0.6667, 0.1654], ["Ga", 0.8333, 1.0, 0.1654], ["Ga", 0.6667, 0.1667, 0.1654], ["Ga", 0.8333, 0.5, 0.1654], ["Ga", 0.0, 0.8333, 0.1654], ["Ga", 1.0, 0.3333, 0.1654], ["N", 0.0, 0.5, 0.179], ["N", 0.1667, 0.8333, 0.179], ["N", 0.0, 0.0, 0.179], ["N", 0.1667, 0.3333, 0.179], ["N", 0.3333, 0.6667, 0.179], ["N", 0.3333, 0.1667, 0.179], ["N", 0.5, 0.5, 0.179], ["N", 0.6667, 0.8333, 0.179], ["N", 0.5, 0.0, 0.179], ["N", 0.6667, 0.3333, 0.179], ["N", 0.8333, 0.6667, 0.179], ["N", 0.8333, 0.1667, 0.179], ["Ga", 0.0, 0.5, 0.2205], ["Ga", 0.1667, 0.8333, 0.2205], ["Ga", 0.0, 0.0, 0.2205], ["Ga", 0.1667, 0.3333, 0.2205], ["Ga", 0.3333, 0.6667, 0.2205], ["Ga", 0.3333, 0.1667, 0.2205], ["Ga", 0.5, 0.5, 0.2205], ["Ga", 0.6667, 0.8333, 0.2205], ["Ga", 0.5, 0.0, 0.2205], ["Ga", 0.6667, 0.3333, 0.2205], ["Ga", 0.8333, 0.6667, 0.2205], ["Ga", 0.8333, 0.1667, 0.2205], ["N", 0.1667, 0.6667, 0.2341], ["N", 0.3333, 1.0, 0.2341], ["N", 0.1667, 0.1667, 0.2341], ["N", 0.3333, 0.5, 0.2341], ["N", 0.5, 0.8333, 0.2341], ["N", 0.5, 0.3333, 0.2341], ["N", 0.6667, 0.6667, 0.2341], ["N", 0.8333, 1.0, 0.2341], ["N", 0.6667, 0.1667, 0.2341], ["N", 0.8333, 0.5, 0.2341], ["N", 0.0, 0.8333, 0.2341], ["N", 1.0, 0.3333, 0.2341], ["H", 0.3333, 1.0, 0.2558], ["H", 0.1667, 0.1667, 0.2558], ["H", 0.3333, 0.5, 0.2558], ["H", 0.5, 0.8333, 0.2558], ["H", 0.6667, 0.6667, 0.2558], ["H", 0.6667, 0.1667, 0.2558], ["H", 0.8333, 0.5, 0.2558], ["H", 0.0, 0.8333, 0.2558], ["H", 1.0, 0.3333, 0.2558], ["Y", 0.4483, 0.4013, 0.877], ["O", 0.6611, 0.8795, 0.6875], ["B", 0.7813, 0.7737, 0.9481], ["O", 0.9232, 0.9473, 0.8696], ["O", 0.5203, 0.6952, 0.8092], ["Y", 0.6618, 0.6909, 0.6638], ["O", 0.8613, 0.741, 0.6898], ["Y", 0.7286, 0.473, 0.9367], ["O", 0.1356, 0.615, 0.717], ["O", 0.3407, 0.6727, 0.9623], ["O", 0.2098, 0.3191, 0.9627], ["Y", 0.8871, 0.582, 0.7746], ["O", 0.0162, 0.9264, 0.8048], ["O", 0.1352, 0.7847, 0.9588], ["O", 0.3807, 0.8715, 0.6893], ["B", 0.3283, 0.9614, 0.6892], ["O", 0.6898, 0.813, 0.9599], ["O", 0.1887, 0.9126, 0.6923], ["O", 0.5255, 0.5015, 0.6373], ["O", 0.8046, 0.2544, 0.8291], ["O", 0.3003, 0.9998, 0.9096], ["O", 0.5915, 0.1727, 0.7374], ["Y", 0.8219, 0.6366, 0.882], ["O", 0.8699, 0.6177, 0.8259], ["B", 0.9438, 0.1106, 0.9469], ["O", 0.2829, 0.1443, 0.963], ["O", 0.3071, 0.9947, 0.8175], ["O", 0.5223, 0.9739, 0.6334], ["Y", 0.6233, 0.3968, 0.7282], ["O", 0.4851, 0.2129, 0.8865], ["B", 0.1512, 0.4243, 0.6475], ["Y", 0.602, 0.0415, 0.7011], ["Y", 0.6814, 0.216, 0.8733], ["O", 0.8068, 0.0824, 0.8671], ["O", 0.3717, 0.7247, 0.6348], ["O", 0.9584, 0.1649, 0.7597], ["B", 0.1621, 0.7395, 0.8767], ["O", 0.5959, 0.8175, 0.8641], ["O", 0.8278, 0.2148, 0.6336], ["Y", 0.4532, 0.5842, 0.9375], ["O", 0.8879, 0.5114, 0.7313], ["O", 0.2123, 0.7179, 0.8514], ["O", 0.8235, 0.8118, 0.9207], ["O", 0.3456, 0.4944, 0.9], ["B", 0.6012, 0.8016, 0.7114], ["Y", 0.2288, 0.0783, 0.783], ["O", 0.5247, 0.0175, 0.9614], ["O", 0.8236, 0.6957, 0.9635], ["O", 0.6173, 0.8196, 0.632], ["O", 0.142, 0.8064, 0.636], ["O", 0.4895, 0.7834, 0.915], ["O", 0.6611, 0.2981, 0.6338], ["O", 0.4316, 0.362, 0.7024], ["O", 0.164, 0.2799, 0.73], ["O", 0.2558, 0.1715, 0.891], ["B", 0.0192, 0.6623, 0.9471], ["O", 0.9597, 0.592, 0.6849], ["O", 0.943, 0.0888, 0.9194], ["O", 0.8655, 0.1486, 0.9621], ["O", 0.554, 0.6585, 0.7099], ["Y", 0.1006, 0.796, 0.8251], ["O", 0.3639, 0.6112, 0.7515], ["O", 0.4085, 0.4582, 0.7973], ["B", 0.4587, 0.1222, 0.7476], ["Y", 0.1935, 0.685, 0.6673], ["Y", 0.584, 0.6854, 0.7645], ["Y", 0.7105, 0.9292, 0.9037], ["Y", 0.3748, 0.6702, 0.8741], ["O", 0.4177, 0.2214, 0.753], ["O", 0.7752, 0.8604, 0.7921], ["B", 0.7889, 0.3383, 0.8106], ["O", 0.0939, 0.0565, 0.7467], ["Y", 0.5025, 0.3179, 0.6605], ["O", 0.0683, 0.7909, 0.8744], ["O", 0.6181, 0.5421, 0.9077], ["O", 0.7789, 0.4255, 0.8918], ["O", 0.1079, 0.7244, 0.7821], ["O", 0.662, 0.2671, 0.9591], ["O", 0.5474, 0.4823, 0.9635], ["O", 0.6506, 0.5193, 0.8492], ["O", 0.3044, 0.1989, 0.6331], ["O", 0.8952, 0.0403, 0.8249], ["O", 0.4205, 0.1043, 0.6883], ["B", 0.9974, 0.5683, 0.713], ["O", 0.2113, 0.7103, 0.9004], ["B", 0.065, 0.1672, 0.7457], ["Y", 0.3465, 0.8446, 0.9338], ["O", 0.6523, 0.1155, 0.9189], ["B", 0.1893, 0.1877, 0.9611], ["B", 0.7379, 0.2426, 0.648], ["O", 0.1528, 0.1419, 0.673], ["B", 0.4453, 0.562, 0.8183], ["O", 0.8383, 0.7384, 0.6341], ["B", 0.505, 0.8432, 0.6348], ["B", 0.8976, 0.9338, 0.8054], ["B", 0.1662, 0.171, 0.644], ["B", 0.6188, 0.1359, 0.9456], ["O", 0.7159, 0.2256, 0.6763], ["O", 0.5241, 0.0367, 0.8401], ["O", 0.0416, 0.073, 0.9621], ["O", 0.3542, 0.9864, 0.7505], ["Y", 0.3131, 0.4831, 0.7141], ["O", 0.8708, 0.3842, 0.787], ["O", 0.6921, 0.3831, 0.8159], ["Y", 0.9849, 0.2637, 0.799], ["O", 0.0464, 0.0534, 0.6304], ["Y", 0.2524, 0.1433, 0.7119], ["Y", 0.3, 0.7623, 0.7607], ["Y", 0.0295, 0.8898, 0.6602], ["B", 0.4233, 0.9771, 0.8195], ["B", 0.8401, 0.6098, 0.6863], ["O", 0.9635, 0.5359, 0.9618], ["O", 0.5898, 0.8649, 0.7355], ["B", 0.2616, 0.3836, 0.7983], ["O", 0.4371, 0.889, 0.8002], ["O", 0.1858, 0.4484, 0.8009], ["Y", 0.6317, 0.9151, 0.8246], ["O", 0.2125, 0.4816, 0.6727], ["O", 0.3989, 0.5214, 0.845], ["O", 0.7053, 0.5011, 0.6841], ["O", 0.1552, 0.3118, 0.6345], ["O", 0.0958, 0.4971, 0.6331], ["B", 0.8833, 0.0285, 0.8556], ["Y", 0.0685, 0.9725, 0.9049], ["B", 0.7341, 0.5084, 0.8301], ["O", 0.6856, 0.5581, 0.7592], ["O", 0.9531, 0.6618, 0.9231], ["O", 0.1924, 0.2401, 0.7988], ["B", 0.3509, 0.1248, 0.8958]]}, "structure_after_r2scan": {"lattice_angstrom": [[9.567, 5.524, 0.0], [-9.567, 5.524, 0.0], [0.0, 0.0, 47.104]], "sites_fractional": [["Ga", 0.0101, 0.5006, 0.5974], ["Ga", 0.1642, 0.8312, 0.5972], ["Ga", 0.0057, 0.0063, 0.5924], ["Ga", 0.1663, 0.3352, 0.5949], ["Ga", 0.3358, 0.6714, 0.5951], ["Ga", 0.3317, 0.1703, 0.5938], ["Ga", 0.5028, 0.5013, 0.5981], ["Ga", 0.6656, 0.8338, 0.5934], ["Ga", 0.5025, 0.0028, 0.5945], ["Ga", 0.6711, 0.3337, 0.5947], ["Ga", 0.8353, 0.6767, 0.5977], ["Ga", 0.8322, 0.1723, 0.5964], ["N", 0.169, 0.6689, 0.5821], ["N", 0.3321, 0.0009, 0.5833], ["N", 0.1703, 0.1744, 0.5797], ["N", 0.3371, 0.5038, 0.5833], ["N", 0.4999, 0.8356, 0.5798], ["N", 0.5035, 0.3358, 0.5826], ["N", 0.666, 0.6664, 0.5819], ["N", 0.8344, 0.0044, 0.583], ["N", 0.6665, 0.1673, 0.5806], ["N", 0.8411, 0.5067, 0.5851], ["N", 0.0025, 0.8366, 0.5815], ["N", 0.9999, 0.334, 0.5814], ["Ga", 0.1669, 0.667, 0.5409], ["Ga", 0.3327, 0.9994, 0.5411], ["Ga", 0.1674, 0.1683, 0.5394], ["Ga", 0.3346, 0.5009, 0.5413], ["Ga", 0.4995, 0.8333, 0.5396], ["Ga", 0.5008, 0.3344, 0.5409], ["Ga", 0.6664, 0.6658, 0.5408], ["Ga", 0.8331, 0.0012, 0.5408], ["Ga", 0.6666, 0.1664, 0.54], ["Ga", 0.8356, 0.5019, 0.5419], ["Ga", 0.0003, 0.8328, 0.5406], ["Ga", 0.9998, 0.3336, 0.5406], ["N", 0.0, 0.5, 0.5269], ["N", 0.1667, 0.8333, 0.5269], ["N", 0.0, 0.0, 0.5269], ["N", 0.1667, 0.3333, 0.5269], ["N", 0.3333, 0.6667, 0.5269], ["N", 0.3333, 0.1667, 0.5269], ["N", 0.5, 0.5, 0.5269], ["N", 0.6667, 0.8333, 0.5269], ["N", 0.5, 0.0, 0.5269], ["N", 0.6667, 0.3333, 0.5269], ["N", 0.8333, 0.6667, 0.5269], ["N", 0.8333, 0.1667, 0.5269], ["Ga", 0.0, 0.5, 0.4854], ["Ga", 0.1667, 0.8333, 0.4854], ["Ga", 0.0, 0.0, 0.4854], ["Ga", 0.1667, 0.3333, 0.4854], ["Ga", 0.3333, 0.6667, 0.4854], ["Ga", 0.3333, 0.1667, 0.4854], ["Ga", 0.5, 0.5, 0.4854], ["Ga", 0.6667, 0.8333, 0.4854], ["Ga", 0.5, 0.0, 0.4854], ["Ga", 0.6667, 0.3333, 0.4854], ["Ga", 0.8333, 0.6667, 0.4854], ["Ga", 0.8333, 0.1667, 0.4854], ["N", 0.1667, 0.6667, 0.4718], ["N", 0.3333, 1.0, 0.4718], ["N", 0.1667, 0.1667, 0.4718], ["N", 0.3333, 0.5, 0.4718], ["N", 0.5, 0.8333, 0.4718], ["N", 0.5, 0.3333, 0.4718], ["N", 0.6667, 0.6667, 0.4718], ["N", 0.8333, 1.0, 0.4718], ["N", 0.6667, 0.1667, 0.4718], ["N", 0.8333, 0.5, 0.4718], ["N", 0.0, 0.8333, 0.4718], ["N", 1.0, 0.3333, 0.4718], ["Ga", 0.1667, 0.6667, 0.4302], ["Ga", 0.3333, 1.0, 0.4302], ["Ga", 0.1667, 0.1667, 0.4302], ["Ga", 0.3333, 0.5, 0.4302], ["Ga", 0.5, 0.8333, 0.4302], ["Ga", 0.5, 0.3333, 0.4302], ["Ga", 0.6667, 0.6667, 0.4302], ["Ga", 0.8333, 1.0, 0.4302], ["Ga", 0.6667, 0.1667, 0.4302], ["Ga", 0.8333, 0.5, 0.4302], ["Ga", 0.0, 0.8333, 0.4302], ["Ga", 1.0, 0.3333, 0.4302], ["N", 0.0, 0.5, 0.4167], ["N", 0.1667, 0.8333, 0.4167], ["N", 0.0, 0.0, 0.4167], ["N", 0.1667, 0.3333, 0.4167], ["N", 0.3333, 0.6667, 0.4167], ["N", 0.3333, 0.1667, 0.4167], ["N", 0.5, 0.5, 0.4167], ["N", 0.6667, 0.8333, 0.4167], ["N", 0.5, 0.0, 0.4167], ["N", 0.6667, 0.3333, 0.4167], ["N", 0.8333, 0.6667, 0.4167], ["N", 0.8333, 0.1667, 0.4167], ["Ga", 0.0, 0.5, 0.3751], ["Ga", 0.1667, 0.8333, 0.3751], ["Ga", 0.0, 0.0, 0.3751], ["Ga", 0.1667, 0.3333, 0.3751], ["Ga", 0.3333, 0.6667, 0.3751], ["Ga", 0.3333, 0.1667, 0.3751], ["Ga", 0.5, 0.5, 0.3751], ["Ga", 0.6667, 0.8333, 0.3751], ["Ga", 0.5, 0.0, 0.3751], ["Ga", 0.6667, 0.3333, 0.3751], ["Ga", 0.8333, 0.6667, 0.3751], ["Ga", 0.8333, 0.1667, 0.3751], ["N", 0.1667, 0.6667, 0.3615], ["N", 0.3333, 1.0, 0.3615], ["N", 0.1667, 0.1667, 0.3615], ["N", 0.3333, 0.5, 0.3615], ["N", 0.5, 0.8333, 0.3615], ["N", 0.5, 0.3333, 0.3615], ["N", 0.6667, 0.6667, 0.3615], ["N", 0.8333, 1.0, 0.3615], ["N", 0.6667, 0.1667, 0.3615], ["N", 0.8333, 0.5, 0.3615], ["N", 0.0, 0.8333, 0.3615], ["N", 1.0, 0.3333, 0.3615], ["H", 0.3333, 1.0, 0.3399], ["H", 0.1667, 0.1667, 0.3399], ["H", 0.3333, 0.5, 0.3399], ["H", 0.5, 0.8333, 0.3399], ["H", 0.6667, 0.6667, 0.3399], ["H", 0.6667, 0.1667, 0.3399], ["H", 0.8333, 0.5, 0.3399], ["H", 0.0, 0.8333, 0.3399], ["H", 1.0, 0.3333, 0.3399], ["Ga", 0.9941, 0.5031, 0.9986], ["Ga", 0.1584, 0.8232, 0.9982], ["Ga", 0.002, 0.0035, 0.0023], ["Ga", 0.1706, 0.3383, 0.0011], ["Ga", 0.3313, 0.6657, 1.0], ["Ga", 0.3289, 0.1611, 0.0008], ["Ga", 0.5032, 0.4921, 0.0001], ["Ga", 0.6652, 0.8276, 0.9997], ["Ga", 0.5026, 0.999, 0.0009], ["Ga", 0.6608, 0.3188, 0.9997], ["Ga", 0.8254, 0.6671, 0.0015], ["Ga", 0.8379, 0.1638, 0.0003], ["N", 0.1623, 0.6629, 0.0138], ["N", 0.3285, 0.9917, 0.0121], ["N", 0.166, 0.168, 0.0157], ["N", 0.338, 0.5011, 0.0135], ["N", 0.5019, 0.833, 0.0134], ["N", 0.4978, 0.3219, 0.0139], ["N", 0.6612, 0.6639, 0.0154], ["N", 0.832, 0.9948, 0.0139], ["N", 0.6712, 0.1622, 0.0143], ["N", 0.8227, 0.4951, 0.0129], ["N", 0.9994, 0.8336, 0.013], ["N", 0.0009, 0.3379, 0.0123], ["Ga", 0.1661, 0.6661, 0.0549], ["Ga", 0.3321, 0.9984, 0.0545], ["Ga", 0.1669, 0.1673, 0.0561], ["Ga", 0.3346, 0.5006, 0.0549], ["Ga", 0.5006, 0.8331, 0.0548], ["Ga", 0.5, 0.3322, 0.0551], ["Ga", 0.6656, 0.6665, 0.0557], ["Ga", 0.8325, 0.9988, 0.0553], ["Ga", 0.6674, 0.1664, 0.0554], ["Ga", 0.8316, 0.4989, 0.0547], ["Ga", 0.0006, 0.8335, 0.055], ["Ga", 0.0005, 0.3347, 0.0546], ["N", 0.0, 0.5, 0.0687], ["N", 0.1667, 0.8333, 0.0687], ["N", 0.0, 0.0, 0.0687], ["N", 0.1667, 0.3333, 0.0687], ["N", 0.3333, 0.6667, 0.0687], ["N", 0.3333, 0.1667, 0.0687], ["N", 0.5, 0.5, 0.0687], ["N", 0.6667, 0.8333, 0.0687], ["N", 0.5, 0.0, 0.0687], ["N", 0.6667, 0.3333, 0.0687], ["N", 0.8333, 0.6667, 0.0687], ["N", 0.8333, 0.1667, 0.0687], ["Ga", 0.0, 0.5, 0.1103], ["Ga", 0.1667, 0.8333, 0.1103], ["Ga", 0.0, 0.0, 0.1103], ["Ga", 0.1667, 0.3333, 0.1103], ["Ga", 0.3333, 0.6667, 0.1103], ["Ga", 0.3333, 0.1667, 0.1103], ["Ga", 0.5, 0.5, 0.1103], ["Ga", 0.6667, 0.8333, 0.1103], ["Ga", 0.5, 0.0, 0.1103], ["Ga", 0.6667, 0.3333, 0.1103], ["Ga", 0.8333, 0.6667, 0.1103], ["Ga", 0.8333, 0.1667, 0.1103], ["N", 0.1667, 0.6667, 0.1239], ["N", 0.3333, 1.0, 0.1239], ["N", 0.1667, 0.1667, 0.1239], ["N", 0.3333, 0.5, 0.1239], ["N", 0.5, 0.8333, 0.1239], ["N", 0.5, 0.3333, 0.1239], ["N", 0.6667, 0.6667, 0.1239], ["N", 0.8333, 1.0, 0.1239], ["N", 0.6667, 0.1667, 0.1239], ["N", 0.8333, 0.5, 0.1239], ["N", 0.0, 0.8333, 0.1239], ["N", 1.0, 0.3333, 0.1239], ["Ga", 0.1667, 0.6667, 0.1654], ["Ga", 0.3333, 1.0, 0.1654], ["Ga", 0.1667, 0.1667, 0.1654], ["Ga", 0.3333, 0.5, 0.1654], ["Ga", 0.5, 0.8333, 0.1654], ["Ga", 0.5, 0.3333, 0.1654], ["Ga", 0.6667, 0.6667, 0.1654], ["Ga", 0.8333, 1.0, 0.1654], ["Ga", 0.6667, 0.1667, 0.1654], ["Ga", 0.8333, 0.5, 0.1654], ["Ga", 0.0, 0.8333, 0.1654], ["Ga", 1.0, 0.3333, 0.1654], ["N", 0.0, 0.5, 0.179], ["N", 0.1667, 0.8333, 0.179], ["N", 0.0, 0.0, 0.179], ["N", 0.1667, 0.3333, 0.179], ["N", 0.3333, 0.6667, 0.179], ["N", 0.3333, 0.1667, 0.179], ["N", 0.5, 0.5, 0.179], ["N", 0.6667, 0.8333, 0.179], ["N", 0.5, 0.0, 0.179], ["N", 0.6667, 0.3333, 0.179], ["N", 0.8333, 0.6667, 0.179], ["N", 0.8333, 0.1667, 0.179], ["Ga", 0.0, 0.5, 0.2205], ["Ga", 0.1667, 0.8333, 0.2205], ["Ga", 0.0, 0.0, 0.2205], ["Ga", 0.1667, 0.3333, 0.2205], ["Ga", 0.3333, 0.6667, 0.2205], ["Ga", 0.3333, 0.1667, 0.2205], ["Ga", 0.5, 0.5, 0.2205], ["Ga", 0.6667, 0.8333, 0.2205], ["Ga", 0.5, 0.0, 0.2205], ["Ga", 0.6667, 0.3333, 0.2205], ["Ga", 0.8333, 0.6667, 0.2205], ["Ga", 0.8333, 0.1667, 0.2205], ["N", 0.1667, 0.6667, 0.2341], ["N", 0.3333, 1.0, 0.2341], ["N", 0.1667, 0.1667, 0.2341], ["N", 0.3333, 0.5, 0.2341], ["N", 0.5, 0.8333, 0.2341], ["N", 0.5, 0.3333, 0.2341], ["N", 0.6667, 0.6667, 0.2341], ["N", 0.8333, 1.0, 0.2341], ["N", 0.6667, 0.1667, 0.2341], ["N", 0.8333, 0.5, 0.2341], ["N", 0.0, 0.8333, 0.2341], ["N", 1.0, 0.3333, 0.2341], ["H", 0.3333, 1.0, 0.2558], ["H", 0.1667, 0.1667, 0.2558], ["H", 0.3333, 0.5, 0.2558], ["H", 0.5, 0.8333, 0.2558], ["H", 0.6667, 0.6667, 0.2558], ["H", 0.6667, 0.1667, 0.2558], ["H", 0.8333, 0.5, 0.2558], ["H", 0.0, 0.8333, 0.2558], ["H", 1.0, 0.3333, 0.2558], ["Y", 0.4296, 0.4051, 0.8775], ["O", 0.6526, 0.874, 0.6869], ["B", 0.7737, 0.7766, 0.9479], ["O", 0.9038, 0.9571, 0.8694], ["O", 0.4882, 0.6981, 0.8081], ["Y", 0.6506, 0.6853, 0.6631], ["O", 0.843, 0.7354, 0.6907], ["Y", 0.7162, 0.4717, 0.9367], ["O", 0.1241, 0.6285, 0.7201], ["O", 0.3359, 0.6794, 0.962], ["O", 0.1999, 0.319, 0.9625], ["Y", 0.8714, 0.5901, 0.7758], ["O", 0.9904, 0.9139, 0.8047], ["O", 0.1261, 0.7835, 0.9586], ["O", 0.3852, 0.8699, 0.6895], ["B", 0.3292, 0.9563, 0.6891], ["O", 0.6826, 0.8154, 0.9599], ["O", 0.1875, 0.8995, 0.6913], ["O", 0.5226, 0.4935, 0.637], ["O", 0.7303, 0.1673, 0.81], ["O", 0.2799, 0.0019, 0.9101], ["O", 0.5779, 0.1642, 0.7388], ["Y", 0.8047, 0.6353, 0.8827], ["O", 0.8494, 0.5968, 0.8259], ["B", 0.9362, 0.1121, 0.947], ["O", 0.2777, 0.148, 0.9629], ["O", 0.2794, 0.9958, 0.8196], ["O", 0.5177, 0.9722, 0.6329], ["Y", 0.6125, 0.3917, 0.7303], ["O", 0.4682, 0.2208, 0.89], ["B", 0.1443, 0.437, 0.6473], ["Y", 0.6031, 0.04, 0.7024], ["Y", 0.6514, 0.2151, 0.8746], ["O", 0.7979, 0.1015, 0.8649], ["O", 0.3668, 0.7233, 0.6346], ["O", 0.9369, 0.1555, 0.7515], ["B", 0.1474, 0.7413, 0.8772], ["O", 0.588, 0.8304, 0.8629], ["O", 0.8233, 0.2083, 0.6338], ["Y", 0.453, 0.5969, 0.9369], ["O", 0.8741, 0.5183, 0.7326], ["O", 0.1955, 0.7174, 0.8518], ["O", 0.8119, 0.813, 0.9201], ["O", 0.3373, 0.5059, 0.9003], ["B", 0.5953, 0.7959, 0.7108], ["Y", 0.2049, 0.0694, 0.783], ["O", 0.5162, 0.0201, 0.9616], ["O", 0.8169, 0.6993, 0.9633], ["O", 0.612, 0.8168, 0.6316], ["O", 0.1364, 0.804, 0.6356], ["O", 0.4846, 0.7945, 0.9144], ["O", 0.6619, 0.2983, 0.6335], ["O", 0.4261, 0.3534, 0.7033], ["O", 0.156, 0.2687, 0.7263], ["O", 0.2374, 0.1747, 0.8908], ["B", 0.0093, 0.6604, 0.947], ["O", 0.9524, 0.5983, 0.6863], ["O", 0.9352, 0.0927, 0.9194], ["O", 0.8569, 0.149, 0.9621], ["O", 0.5436, 0.6522, 0.7089], ["Y", 0.0811, 0.7911, 0.8259], ["O", 0.3494, 0.6108, 0.7495], ["O", 0.3759, 0.4582, 0.797], ["B", 0.4454, 0.1153, 0.7489], ["Y", 0.1886, 0.6898, 0.6684], ["Y", 0.5664, 0.6837, 0.7652], ["Y", 0.7045, 0.9395, 0.9018], ["Y", 0.3677, 0.6819, 0.8739], ["O", 0.4073, 0.216, 0.7554], ["O", 0.7529, 0.8578, 0.7926], ["B", 0.7478, 0.2966, 0.8081], ["O", 0.079, 0.0467, 0.7449], ["Y", 0.5062, 0.314, 0.6617], ["O", 0.0499, 0.7893, 0.8747], ["O", 0.6064, 0.5471, 0.9077], ["O", 0.7612, 0.4241, 0.8926], ["O", 0.092, 0.7294, 0.7825], ["O", 0.6554, 0.2694, 0.9594], ["O", 0.5389, 0.4854, 0.963], ["O", 0.6333, 0.5046, 0.8499], ["O", 0.3097, 0.1886, 0.633], ["O", 0.884, 0.0433, 0.8237], ["O", 0.4172, 0.0992, 0.6883], ["B", 0.9873, 0.5784, 0.7149], ["O", 0.2023, 0.7185, 0.9007], ["B", 0.051, 0.1571, 0.7411], ["Y", 0.3383, 0.8506, 0.9337], ["O", 0.6389, 0.1187, 0.9188], ["B", 0.1823, 0.189, 0.961], ["B", 0.7345, 0.2386, 0.6479], ["O", 0.1564, 0.12, 0.6729], ["B", 0.4162, 0.5646, 0.8176], ["O", 0.8313, 0.73, 0.6344], ["B", 0.5002, 0.8417, 0.6347], ["B", 0.8759, 0.929, 0.8059], ["B", 0.1761, 0.1338, 0.6446], ["B", 0.6097, 0.1384, 0.946], ["O", 0.7082, 0.2201, 0.6761], ["O", 0.4901, 0.0298, 0.8436], ["O", 0.0344, 0.0736, 0.9618], ["O", 0.3341, 0.9811, 0.7488], ["Y", 0.3072, 0.4779, 0.713], ["O", 0.8372, 0.3845, 0.7879], ["O", 0.6894, 0.3447, 0.8288], ["Y", 0.9495, 0.2445, 0.7911], ["O", 0.0542, 0.0404, 0.6302], ["Y", 0.2526, 0.134, 0.7132], ["Y", 0.2763, 0.755, 0.7602], ["Y", 0.0169, 0.8719, 0.6615], ["B", 0.3958, 0.9774, 0.8216], ["B", 0.8271, 0.6057, 0.6879], ["O", 0.9558, 0.5345, 0.9618], ["O", 0.5901, 0.8608, 0.7353], ["B", 0.2295, 0.3792, 0.7957], ["O", 0.4134, 0.8984, 0.8008], ["O", 0.1466, 0.4367, 0.7972], ["Y", 0.6128, 0.9298, 0.8227], ["O", 0.2018, 0.4908, 0.6737], ["O", 0.3804, 0.5253, 0.8449], ["O", 0.6961, 0.4929, 0.6855], ["O", 0.1617, 0.3382, 0.6339], ["O", 0.0797, 0.5063, 0.6348], ["B", 0.869, 0.0399, 0.8541], ["Y", 0.0512, 0.9748, 0.9037], ["B", 0.7217, 0.4842, 0.8338], ["O", 0.6648, 0.5522, 0.761], ["O", 0.9405, 0.658, 0.9232], ["O", 0.1651, 0.2351, 0.794], ["B", 0.3316, 0.129, 0.8973]]}, "definitions": "The barrier for holes is the channel's valence edge less the insulator's, and that for electrons is the insulator's conduction edge less the channel's. By our own rule, the glass's valence edge passes over one filled level for every 20 anions, which in oxides usually puts it 0.2 to 0.7 eV under the highest, and with nitrogen can put it further. Its conduction edge passes over up to as many empty levels that are spread over fewer than ten atoms.", "run_times": ["r²SCAN and HSE06 on the channel's crystal (4 atoms): 11 s on 16 vCPUs (Intel Xeon).", "melt, quench and vibrations of the glass with PET-MAD, 6 runs (110 atoms): 955 to 2,350 s each on 4 vCPUs (AMD EPYC, Intel Xeon).", "r²SCAN relaxation of the glass in the DFT code, 6 runs (110 atoms): 108 to 601 s each on 16 vCPUs (AMD EPYC, Intel Xeon).", "levels of the glass in the DFT code, once with HSE06 and twice with dielectric-dependent PBE0, 6 runs (110 atoms): 161 to 484 s each on 16 vCPUs (AMD EPYC, Intel Xeon).", "melt and quench of the insulator on the channel with PET-MAD, 10 runs (297 atoms): 706 to 1,628 s each on 16 vCPUs (AMD EPYC, Intel Xeon).", "r²SCAN relaxation of the stack in the DFT code, 10 runs (387 atoms): 352 to 535 s each on 16 vCPUs (AMD EPYC, Intel Xeon)."]}